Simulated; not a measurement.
{"formula": "MgAg2In", "space_group": "Fm-3m", "property": "surface energy and work function", "of": {"face": "(1 0 0)", "termination": "half a plane of Ag, with MgIn at 1.67 Å beneath it as cut"}, "method": {"name": "r²SCAN on a slab", "program": "dft", "known_error": "In our r²SCAN tests, work functions were 0.2 eV too low on average and up to 0.7 (37 faces of 16 crystals), and five elements' mean surface energies within 21% of measurement; compounds' are untested."}, "notes": ["The surface stress is rough: in our test on one face of a metal, it went from 0.8 to 1.9 N/m with the mesh and the thickness.", "The cut leaves half of one plane on each side, and a face that ends in a whole plane can have very different values.", "The cut breaks 17.9 Ag–Ag (3.35 Å), 17.9 Ag–In (2.90 Å), 17.9 Mg–Ag (2.90 Å) and 8.9 Mg–In (3.35 Å) bonds per nm², for the two new faces together.", "The slab is bare and stoichiometric. A learned potential (PET-OMat) chose its cut and starting positions, from which r²SCAN relaxed it. A reconstruction may have been missed, and no other thickness was tried."], "values": {"surface_energy_J_per_m2": 0.96, "work_function_eV": 4.19, "tensile_surface_stress_averaged_over_directions_N_per_m": 0.6, "outer_atoms_move_out_from_slab_middle_A": {"Ag": -0.35}}, "structure": {"cell": {"a": 6.69}, "sites": [["Mg", "4a", 0, 0, 0], ["Ag", "8c", 0.25, 0.25, 0.25], ["In", "4b", 0.5, 0.5, 0.5]], "relaxed_in": "r²SCAN", "starting_structure": "a calculated one from the Materials Project", "slab": {"atoms": 40, "thickness_A": 16.7, "surface_cell": {"a": 4.73, "b": 9.46, "gamma": 90.0}}}, "ground_state": {"method": "r²SCAN", "program": "dft", "energy_above_hull_meV_per_atom": 0, "magnetic_order": "none"}, "notes_on_the_results": {"notes": ["Another cut of this face gives 1.0 J/m², as the mean of its two sides."]}, "run_times": {"this_property": ["The learned potential PET-OMat, first guess at the structure, which DFT may not use (4 atoms): 11 s on 4 vCPUs (AMD EPYC).", "The learned potential PET-OMat, screening and relaxations of candidate slabs, 3 runs (at most 112 atoms): from 34 s (1 face) to 1.7 min (8 faces) on 16 vCPUs, summing to 2.9 min.", "r²SCAN relaxation in a fixed cell, 6 runs (cell with vacuum): from 16 s (16 atoms, 64 k-points, 5 steps) to 92 s (32 atoms, 40 k-points, 5 steps) on 16 vCPUs (AMD EPYC), summing to 4.9 min.", "r²SCAN single point, 8 runs: from 18 s (16 atoms, 144 k-points, cell with vacuum) to 1.7 min (32 atoms, 84 k-points, cell with vacuum) on 16 vCPUs (AMD EPYC), summing to 6.0 min.", "r²SCAN single point, 3 runs (4 atoms): from 30 s (2,448 k-points) to 50 s (3,024 k-points) on 4 vCPUs (AMD EPYC), summing to 1.8 min.", "Together these used 3.8 vCPU-hours.", "These runs were for 6 cuts of its faces together."]}}